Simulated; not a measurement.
{"material": "Pd(001) on B-ended Mo₂B(001) (CuAl₂ structure)", "family": "metal films on borides", "design": {"metal": "Pd(001)", "substrate": "Mo2B(001):B"}, "interface": "Pd(001) on B-ended Mo₂B(001) (CuAl₂ structure)", "metal_structure": "fcc", "model": "A clean film on a clean face, at 0 K. It is strained to a common cell with at least six of its atoms to a layer, and never to a smaller one or a multiple of that, even where the two lattices match, so it usually meets the face at many different sites. The work of adhesion is the work to part them, or twice the metal's surface energy if that is less. The contact angle follows from it by the Young–Dupré equation.", "method": "r²SCAN+rVV10 with PAW at 450 eV, in the DFT code. The learned potential PET-MAD searched for the face's reconstruction and the film's placing, and DFT relaxed the lowest that it found, with the ceramic's lower half held and the film's outer layers rigid. There is no dipole correction. Each material's crystal and surface energy, and an insulator's band edges, were calculated once beforehand, and aren't among this design's timed runs.", "check_against_measurements": {"summary": "The work of adhesion was compared with published wetting, mostly read at second hand (Samsonov 1973, Passerone 2006 and 2007, and others). Nearly all is of liquid drops, whose works were divided by 0.78, the median ratio of the liquids' measured tensions to the calculated surface energies. On 18 pairs, changes were 1.21 J/m² off, against 1.36 for predicting none. All 18 were calculated to wet fully, though 13 were measured at over 90°, perhaps on oxidised faces. Each value is then twice the metal's surface energy, whatever the substrate. With one disputed pair, Cu on TiB₂, the method is no better than predicting no change. The height is unchecked. Those pairs are all on TiB₂, ZrB₂ and HfB₂, so the other borides are unchecked, as are films of Sb, Bi and compounds.", "properties": {"work of adhesion": {"bar": "missed, with an error in a change of 1.21 J/m² where at most 0.45 was allowed, and 55% of signs right where 80% were needed", "least_change_taken_as_resolved": "1.3 J/m²"}}}, "known_limit": "The work to part is the strained film's, while the metal's surface energy is the unstrained one. The contact angle, the cap on the work of adhesion and any interface energy therefore mix the two, and may be biased where the strain changes the film's area by over 5%, as it does in this cell. The size of that bias wasn't calculated.", "warnings": ["This face's ending names its highest atoms, or an ionic crystal's highest cation, which needn't make up its whole outer plane."], "work_of_adhesion_J_per_m2": 4.2, "work_to_part_J_per_m2": 4.51, "work_to_part_before_sides_relax_J_per_m2": 4.78, "work_to_part_by_PET_MAD_J_per_m2": 3.87, "given_back_as_sides_relax_J_per_m2": {"film": 0.04, "ceramic": 0.24}, "contact_angle_degrees": 0, "metal_surface_energy_J_per_m2": 2.1, "ceramic_surface_energy_mean_of_both_faces_J_per_m2": 3.36, "first_layer_above_highest_ceramic_atom_angstrom": 1.27, "first_layer_to_nearest_ceramic_atom": {"Pd–Mo": {"least_angstrom": 2.74, "mean_angstrom": 2.82, "film_atoms": 9, "film_atoms_near_the_least": 8, "near_means_within_angstrom": 0.35}, "Pd–B": {"least_angstrom": 1.96, "mean_angstrom": 2.16, "film_atoms": 9, "film_atoms_near_the_least": 9, "near_means_within_angstrom": 0.35}}, "in_the_top_angstrom_of_a_cell_of_the_bare_face": "2 B and 4 Mo", "area_angstrom2": 61.2, "film_principal_strains": [-0.0527, -0.0527], "angle_as_laid_between_film_shortest_in_plane_bond_and_face_shortest_repeat_degrees": 45.0, "k_mesh": [3, 3, 1], "crystals": ["Mo₂B is indexed in I4/mcm, with a = 5.530 Å, c = 4.740 Å, as DFT relaxed it. It started from the Crystallography Open Database's entry 1511240, which PET-MAD relaxed first."], "structure_relaxed_by_PET_MAD": {"cell_angstrom": [[5.53, 5.53, 0.0], [-5.53, 5.53, 0.0], [0.0, 0.0, 26.744]], "elements": ["Mo", "Mo", "Mo", "Mo", "Mo", "Mo", "Mo", "Mo", "B", "B", "B", "B", "Mo", "Mo", "Mo", "Mo", "Mo", "Mo", "Mo", "Mo", "B", "B", "B", "B", "Mo", "Mo", "Mo", "Mo", "Mo", "Mo", "Mo", "Mo", "B", "B", "B", "B", "Mo", "Mo", "Mo", "Mo", "Mo", "Mo", "Mo", "Mo", "B", "B", "B", "B", "Pd", "Pd", "Pd", "Pd", "Pd", "Pd", "Pd", "Pd", "Pd", "Pd", "Pd", "Pd", "Pd", "Pd", "Pd", "Pd", "Pd", "Pd", "Pd", "Pd", "Pd", "Pd", "Pd", "Pd", "Pd", "Pd", "Pd", "Pd", "Pd", "Pd", "Pd", "Pd", "Pd", "Pd", "Pd", "Pd"], "positions_angstrom": [[-1.894, 6.528, 5.507], [3.636, 6.528, 5.507], [0.992, 1.898, 5.504], [0.992, 7.428, 5.504], [1.894, 4.54, 5.502], [-3.636, 4.54, 5.502], [-0.991, 9.163, 5.5], [-0.991, 3.633, 5.5], [2.765, 2.768, 6.698], [-2.765, 2.768, 6.698], [-0.0, 11.059, 6.406], [-0.0, 5.529, 6.406], [0.936, 3.733, 7.783], [0.936, 9.263, 7.783], [3.732, 4.594, 7.783], [-1.798, 4.594, 7.783], [-0.935, 7.329, 7.784], [-0.935, 1.799, 7.784], [-3.731, 6.465, 7.784], [1.799, 6.465, 7.784], [2.765, 2.765, 8.983], [-2.765, 2.765, 8.983], [0.0, 0.0, 8.982], [-0.0, 5.53, 8.982], [-1.832, 6.474, 10.204], [3.713, 6.469, 10.197], [0.945, 1.831, 10.209], [0.94, 7.344, 10.197], [1.83, 4.581, 10.211], [-3.716, 4.587, 10.195], [-0.947, 9.229, 10.206], [-0.942, 3.712, 10.193], [-0.002, -0.001, 11.436], [0.001, 5.523, 11.435], [2.766, 2.762, 11.462], [-2.764, 2.759, 11.391], [0.924, 3.689, 12.551], [0.905, 9.195, 12.518], [3.7, 4.599, 12.552], [-1.861, 4.616, 12.523], [-0.927, 7.355, 12.543], [-0.916, 1.855, 12.537], [-3.697, 6.45, 12.545], [1.86, 6.433, 12.53], [2.767, 2.756, 13.525], [-2.773, 2.764, 13.187], [0.001, -0.006, 13.363], [-0.004, 5.524, 13.36], [-2.763, 13.788, 15.149], [-1.228, 11.655, 14.99], [-4.279, 15.94, 14.966], [-4.904, 12.263, 14.988], [-3.367, 10.074, 14.879], [-6.478, 14.408, 14.875], [-0.626, 15.322, 14.964], [0.96, 13.192, 14.872], [-2.152, 17.53, 14.866], [-2.551, 15.67, 17.117], [-0.908, 13.599, 17.13], [1.0, 11.85, 17.224], [-4.616, 14.019, 17.127], [-2.972, 11.945, 17.137], [-1.033, 10.194, 17.233], [-6.365, 12.075, 17.227], [-4.718, 10.034, 17.223], [-2.792, 8.268, 17.035], [-2.777, 13.802, 19.298], [-0.934, 11.959, 19.298], [-4.62, 15.645, 19.298], [-4.62, 11.959, 19.298], [-2.777, 10.115, 19.298], [-6.464, 13.802, 19.298], [-0.934, 15.645, 19.298], [0.91, 13.802, 19.298], [-2.777, 17.489, 19.298], [-2.777, 15.645, 21.244], [-0.934, 13.802, 21.244], [0.91, 11.959, 21.244], [-4.62, 13.802, 21.244], [-2.777, 11.959, 21.244], [-0.934, 10.115, 21.244], [-6.464, 11.959, 21.244], [-4.62, 10.115, 21.244], [-2.777, 8.272, 21.244]]}, "structure_relaxed_by_DFT": {"cell_angstrom": [[5.53, 5.53, 0.0], [-5.53, 5.53, 0.0], [0.0, 0.0, 26.744]], "elements": ["Mo", "Mo", "Mo", "Mo", "Mo", "Mo", "Mo", "Mo", "B", "B", "B", "B", "Mo", "Mo", "Mo", "Mo", "Mo", "Mo", "Mo", "Mo", "B", "B", "B", "B", "Mo", "Mo", "Mo", "Mo", "Mo", "Mo", "Mo", "Mo", "B", "B", "B", "B", "Mo", "Mo", "Mo", "Mo", "Mo", "Mo", "Mo", "Mo", "B", "B", "B", "B", "Pd", "Pd", "Pd", "Pd", "Pd", "Pd", "Pd", "Pd", "Pd", "Pd", "Pd", "Pd", "Pd", "Pd", "Pd", "Pd", "Pd", "Pd", "Pd", "Pd", "Pd", "Pd", "Pd", "Pd", "Pd", "Pd", "Pd", "Pd", "Pd", "Pd", "Pd", "Pd", "Pd", "Pd", "Pd", "Pd"], "positions_angstrom": [[-1.894, 6.528, 5.507], [3.636, 6.528, 5.507], [0.992, 1.898, 5.504], [0.992, 7.428, 5.504], [1.894, 4.54, 5.502], [-3.636, 4.54, 5.502], [-0.991, 9.163, 5.5], [-0.991, 3.633, 5.5], [2.765, 2.768, 6.698], [-2.765, 2.768, 6.698], [-0.0, 11.059, 6.406], [-0.0, 5.529, 6.406], [0.936, 3.733, 7.783], [0.936, 9.263, 7.783], [3.732, 4.594, 7.783], [-1.798, 4.594, 7.783], [-0.935, 7.329, 7.784], [-0.935, 1.799, 7.784], [-3.731, 6.465, 7.784], [1.799, 6.465, 7.784], [2.765, 2.765, 8.983], [-2.765, 2.765, 8.983], [0.0, 0.0, 8.982], [0.0, 5.53, 8.982], [-1.82, 6.472, 10.172], [3.72, 6.472, 10.164], [0.941, 1.821, 10.174], [0.943, 7.34, 10.161], [1.821, 4.589, 10.174], [-3.719, 4.589, 10.159], [-0.942, 9.24, 10.173], [-0.942, 3.719, 10.162], [-0.002, 0.004, 11.404], [0.001, 5.529, 11.404], [2.766, 2.766, 11.353], [-2.764, 2.764, 11.327], [0.927, 3.683, 12.528], [0.9, 9.185, 12.487], [3.685, 4.603, 12.527], [-1.875, 4.627, 12.497], [-0.926, 7.375, 12.522], [-0.907, 1.874, 12.508], [-3.683, 6.457, 12.523], [1.873, 6.434, 12.5], [2.768, 2.763, 13.636], [-2.773, 2.77, 13.146], [0.003, -0.002, 13.325], [-0.002, 5.529, 13.326], [-2.745, 13.793, 15.106], [-1.207, 11.662, 14.955], [-4.266, 15.944, 14.914], [-4.899, 12.277, 14.945], [-3.352, 10.1, 14.842], [-6.466, 14.413, 14.836], [-0.622, 15.345, 14.929], [0.958, 13.216, 14.834], [-2.158, 17.541, 14.832], [-2.611, 15.679, 17.088], [-0.886, 13.681, 17.102], [0.962, 11.876, 17.169], [-4.611, 13.96, 17.093], [-2.889, 11.956, 17.108], [-0.998, 10.154, 17.189], [-6.404, 12.057, 17.18], [-4.681, 10.098, 17.18], [-2.808, 8.275, 17.002], [-2.777, 13.813, 19.24], [-0.934, 11.97, 19.24], [-4.62, 15.656, 19.24], [-4.62, 11.97, 19.24], [-2.777, 10.126, 19.24], [-6.464, 13.813, 19.24], [-0.934, 15.656, 19.24], [0.91, 13.813, 19.24], [-2.777, 17.5, 19.24], [-2.777, 15.656, 21.186], [-0.934, 13.813, 21.186], [0.91, 11.97, 21.186], [-4.62, 13.813, 21.186], [-2.777, 11.97, 21.186], [-0.934, 10.126, 21.186], [-6.464, 11.97, 21.186], [-4.62, 10.126, 21.186], [-2.777, 8.283, 21.186]]}, "work_of_adhesion_is_capped": "The calculated work to part is larger than the metal's own work of cohesion, so the work of adhesion is the latter. The work to part is the interface's, and a margin of under about 0.1 J/m² doesn't settle which would break first.", "notes_on_the_results": {"warnings": ["The ceramic's top, from which the height is taken, is at its highest B, and 0.41 Å above the bare face's. Of the atoms in its outer 1 Å, 3 of 4 B have risen by 0.10 to 0.41 Å. The rest have kept their heights within 0.1 Å."]}, "run_times": ["search of a film's placings with PET-MAD (84 atoms): 52 s on 16 vCPUs (Intel Xeon).", "r²SCAN+rVV10 relaxation of a slab, 5 runs (36 to 84 atoms): 30 to 167 s each on 16 vCPUs (AMD EPYC, Intel Xeon)."]}